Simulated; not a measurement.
{"step": "CH2CH* → CH2C* + H*", "face": "tetragonal WSi₂(112)", "about": "Part of a network of reactions for the thermal atomic layer deposition of WSi2 on itself. The slab was cut from the crystal at rev-vdW-DF2's lattice (a = 3.226, c = 7.858 Å), and is 8.4 Å thick, with its lowest 57% of atoms held and Si outermost. In rev-vdW-DF2 it had the lowest surface energy of 19 endings of 9 low-index faces that aren't polar, each in its smallest cell, at chemical potentials midway between those of the film's equilibria with its two neighbouring solids. In rev-vdW-DF2's tests of this slab with Cl, CO and an adatom, a finer k-mesh than the energies' moved an energy of adsorption by up to 0.005 eV (0.3%), a wider cell (where the site was the same) by 0.04 eV (2.4%), and more held layers by 0.09 eV (5.5%), where the percentages are of those energies' mean size. Its outer atoms shift off their symmetric places, in patterns that lie within 0.02 eV a cell of one another. The film is taken to be this form of the crystal, though it may grow in another, or be amorphous.", "method": "Plane-wave PAW DFT in our DFT code. rev-vdW-DF2 made the structures and vibrations, from starts that learned potentials proposed, and r²SCAN+rVV10, optB88-vdW and RPBE are single points on those structures. optB88-vdW is close kin to rev-vdW-DF2, so their agreement shows little, and RPBE has no dispersion, so it binds large fragments too weakly. A star marks what is adsorbed. Each fragment is alone in its cell on a clean face, where a film that grows is crowded and rough. Energies are electronic, with no zero-point energy unless they say so. The slab is W24Si60, with its lowest 48 atoms held, in a cell of 1.24 nm² by 25 Å, with a dipole correction. Its k-mesh is 2×2 shifted for structures and 3×3 for energies, which are extrapolated from a Gaussian smearing of 0.2 eV. Each energy had a search for lower electronic states. rev-vdW-DF2's also tested for a magnet, and the other methods have spin only where it found one. Wavenumbers are with the slab held still, so by the reduced mass the stretch of a bond to one of its atoms is too low, by up to about half where that atom is much the lighter. Reactants and products are each at their lowest found, and apart, from runs that aren't among those timed here. Atoms count as bonded within 1.22 times the sum of their covalent radii plus 0.1 Å, and hollows of different stacking aren't told apart.", "search": "The learned potential PET-MAD began 18 scans and 40 guesses with the bonds half made, and refined the lowest, which it also tried at 24 other places. Another learned potential climbed from 32 copies of the lowest tops. DFT tried 1 of the lowest paths, and a lower one may exist. Moves between sites and conformers are taken to be faster than the step. One calculator jumped between all these structures, which is the likely cause of any warning on its trajectory's energy.", "known_errors": ["Against 15 barriers of small molecules on Ru, Rh, Ir and NiAl, derived from measurements (three are those of functionals that match molecular beams, one of them RPBE), the mean absolute error was 0.41 eV (46% of the mean size) in rev-vdW-DF2, 0.50 (55%) in r²SCAN+rVV10, 0.35 (39%) in optB88-vdW and 0.16 (18%) in RPBE. On average rev-vdW-DF2 put the 7 from the gas 0.56 eV (77%) too low, the 5 splittings on the surface 0.29 eV (31%) too low and the 3 recombinations 0.28 eV (22%) too high. In rev-vdW-DF2, 29 differences between them of over 0.2 eV (0.87 on average) were 58% off, and 86% had the right sign. So rev-vdW-DF2 missed our pass mark (0.2 eV and 25%, with differences under 50% off and 85% right in sign). RPBE met it. Trends between faces are barely tested. No measured case had a halogen, a precursor or a large ligand, or was on Mo or a silicide.", "A random 162 steps were searched again on PET-MAD alone, about three times as hard and from another seed. In rev-vdW-DF2 its top was over 0.1 eV lower (about 14% of a typical barrier) in 24, and that much higher in 11. Only 10 of the lower ones were converged saddles that lead to the products, and those were at most 0.5 eV lower.", "As a test of the program alone, VASP made r²SCAN+rVV10 single points on the same structures for 1099 steps of smaller fragments without spin. Its barriers differed from our DFT code's by a mean 0.004 eV (0.6% of their mean size), and by at most 0.03."], "outcome": "The top is a saddle that was converged on DFT's forces, with a negative curvature along its mode. DFT relaxations from its two sides gave the structures before and after it. Those could stop at 0.05 eV/Å, so either may be a shelf and no true minimum.", "top_above_the_reactants_eV": {"rev-vdW-DF2": 0.99, "r²SCAN+rVV10": 1.08, "optB88-vdW": 1.04, "RPBE": 1.04, "range": "0.09 eV, 9% of their mean size (0.09 eV without RPBE)"}, "reaction_energy_eV": {"rev-vdW-DF2": -0.16, "r²SCAN+rVV10": -0.21, "optB88-vdW": -0.14, "RPBE": -0.06, "range": "0.15 eV, 105% of their mean size (0.07 eV without RPBE)", "signs": "agree"}, "rates": {"about": "By transition-state theory, at kT/h over the highest in free energy of the top and the two sides, with no tunnelling, diffusion or count of equivalent paths. Where two fragments meet, a constant is per site, and is to be multiplied by both coverages. The adsorbate's atoms vibrate harmonically on a rigid slab, with imaginary modes and those under 50 cm⁻¹ raised to that, which understates the entropy of what is loosely bound.", "°C": [200, 300, 400], "forward": {"rev-vdW-DF2_zero_point_change_to_the_top_eV": -0.16, "rev-vdW-DF2_prefactor_over_the_top_at_300_°C_per_s": "1.0e+13", "log10_rate_constant_per_s": {"rev-vdW-DF2": [4.0, 5.7, 6.8], "r²SCAN+rVV10": [3.1, 4.9, 6.1], "optB88-vdW": [3.5, 5.2, 6.4], "RPBE": [3.5, 5.2, 6.4], "range": [0.9, 0.8, 0.7], "range_without_RPBE": [0.9, 0.8, 0.7]}}, "backward": {"rev-vdW-DF2_zero_point_change_to_the_top_eV": -0.07, "rev-vdW-DF2_prefactor_over_the_top_at_300_°C_per_s": "7.8e+12", "log10_rate_constant_per_s": {"rev-vdW-DF2": [1.4, 3.5, 4.9], "r²SCAN+rVV10": [-0.1, 2.2, 3.8], "optB88-vdW": [1.0, 3.1, 4.6], "RPBE": [1.9, 3.9, 5.3], "range": [2.0, 1.7, 1.5], "range_without_RPBE": [1.5, 1.3, 1.1]}}}, "in_rev-vdW-DF2": {"apart": {"CH2CH*": "C to 2 Si; C to 1 Si", "CH2C*": "C to 2 Si and 1 W; C to 1 W", "H*": "H to 1 Si"}, "along_the_path": {"before": {"eV_against_the_top_on_the_structures_mesh": -0.88, "parting_C1–H2_Å": 1.1, "bonded": "C to 1 Si and 1 W; C to 1 Si"}, "top": {"eV_against_the_top_on_the_structures_mesh": 0.0, "parting_C1–H2_Å": 1.65, "bonded": "C to 2 Si and 1 W; H to 1 Si and 1 W; C to 1 Si"}, "after": {"eV_against_the_top_on_the_structures_mesh": -0.09, "parting_C1–H2_Å": 2.17, "bonded": "C to 2 Si and 1 W; H to 1 Si and 1 W; C to 1 Si"}}, "at_the_top": {"bonds_to_the_slab_Å": {"C1–Si(s)": [1.83, 2.12], "C1–W(s)": [2.13], "H2–W(s)": [1.84], "H2–Si(s)": [1.87], "C3–Si(s)": [1.96]}, "own_bonds_Å": {"C1–C3": 1.46, "C3–H4": 1.1, "C3–H5": 1.1}, "bader_charge_e": -1.83, "bader_charges_e": {"C1": -1.26, "H2": -0.16, "C3": -0.5, "H4": 0.05, "H5": 0.05}, "work_function_eV": {"clean": 4.63, "with_it": 4.39}, "d_band_centre_of_the_bonded_atoms_when_clean_eV": -0.31, "largest_move_of_a_slab_atom_Å": 0.66, "wavenumbers_cm-1": "822i 219 320 453 465 541 606 716 915 1029 1159 1394 1509 2966 3049", "structure_Å": "C1 0.00 0.00 0.49; H2 -1.55 -0.58 0.54; C3 0.08 0.83 1.69; H4 0.98 0.77 2.31; H5 -0.85 0.95 2.27; W(s) -1.34 0.06 -1.17; Si(s) 1.29 -0.88 -0.46; Si(s) 0.10 2.10 0.19; Si(s) -3.19 -1.40 0.18"}}, "doubts": ["Some of these results are doubtful; see the notes after them."], "notes_on_the_results": {"doubts": ["CH2C* moves distant atoms of the slab by up to 0.43 Å, so its energy may include a change of the face itself."]}, "run_times": ["a search for a fragment's poses with the learned potential PET-MAD (89 atoms): 178 s on 16 vCPUs (AMD EPYC).", "a search for a step's saddles with the learned potential PET-MAD (89 atoms): 553 s on 16 vCPUs (AMD EPYC).", "rev-vdW-DF2 search for a saddle and its ends in our DFT code, with the learned potential PET-MAD choosing the steps (89 atoms): 310 s on 16 vCPUs (AMD EPYC).", "rev-vdW-DF2 relaxation of a slab in our DFT code (84 atoms): 26 s on 16 vCPUs (AMD EPYC).", "rev-vdW-DF2 single point on a slab in our DFT code, with a search for lower electronic states, 3 runs (84 to 89 atoms): 16 to 206 s each on 16 vCPUs (AMD EPYC).", "r²SCAN+rVV10 single point on a slab in our DFT code, with a search for lower electronic states, 2 runs (84 to 89 atoms): 82 to 141 s each on 16 vCPUs (AMD EPYC).", "optB88-vdW single point on a slab in our DFT code, with a search for lower electronic states, 2 runs (84 to 89 atoms): 29 to 45 s each on 16 vCPUs (AMD EPYC).", "RPBE single point on a slab in our DFT code, with a search for lower electronic states, 2 runs (84 to 89 atoms): 19 to 45 s each on 16 vCPUs (AMD EPYC, Intel Xeon).", "searches for saddles and their ends with a learned potential, and not DFT (89 atoms): 23 s on one shared H100.", "rev-vdW-DF2 force constants of an adsorbate by finite differences in our DFT code (89 atoms): 373 s on 16 vCPUs (AMD EPYC)."]}